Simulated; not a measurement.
{"formula": "C13H10FNO", "space_group": "P2_1", "property": "spin–orbit splittings at the band edges", "method": {"name": "r²SCAN with spin–orbit coupling", "program": "dft", "known_error": "In our tests on 11 semiconductors with no atom heavier than tellurium, r²SCAN's split-off energies were typically 5% under the measured ones (in Carrier and Wei, arXiv:cond-mat/0403409), while its gaps are usually too narrow, and its spin splittings have had only one test against measurement (Sakano et al., arXiv:1205.3005)."}, "notes": ["The bands, and so the gap, were made self-consistent with spin–orbit coupling, with no atom moved.", "Coordinates of k are in the reciprocal axes of the conventional cell.", "The remaining notes are on the crystal's structure and ground state.", "In a crystal of molecules, the gap in r²SCAN+rVV10 was typically 35 to 45% narrower than by G₀W₀ in our tests."], "values": {"r²SCAN_gap_without_the_coupling_eV": 2.89, "r²SCAN_gap_with_the_coupling_eV": 2.89, "valence_top_at": "Γ", "conduction_bottom_at": "near k = (0.5, 0.38, −0.5)", "valence_spin_splitting_meV": 0, "valence_spin_splitting_coefficient_α_eV_Å": "under 0.05", "conduction_spin_splitting_meV": 0}, "structure": {"cell": {"a": 5.447, "b": 6.122, "c": 14.561, "beta": 98.57}, "sites": [["C", "2a", -0.01, 0, 0.1751], ["C", "2a", 0.0332, 0.6927, 0.8756], ["C", "2a", 0.1424, 0.2474, 0.0677], ["C", "2a", 0.1825, 0.169, 0.4348], ["C", "2a", 0.1921, 0.8613, 0.1714], ["C", "2a", 0.1996, 0.3471, 0.3778], ["C", "2a", 0.3396, 0.1062, 0.0626], ["C", "2a", 0.3551, 0.0016, 0.4359], ["C", "2a", 0.3672, 0.9144, 0.1142], ["C", "2a", 0.3811, 0.3671, 0.3204], ["C", "2a", 0.4123, 0.5525, 0.2562], ["C", "2a", 0.4454, 0.6979, 0.6753], ["C", "2a", 0.457, 0.5169, 0.619], ["H", "2a", 0.0469, 0.6322, 0.2509], ["H", "2a", 0.0374, 0.1647, 0.4781], ["H", "2a", 0.1476, 0.4532, 0.782], ["H", "2a", 0.124, 0.3981, 0.0281], ["H", "2a", 0.1877, 0.8015, 0.8704], ["H", "2a", 0.3442, 0.8609, 0.4804], ["H", "2a", 0.3006, 0.7148, 0.7182], ["H", "2a", 0.3216, 0.387, 0.6186], ["H", "2a", 0.4771, 0.1451, 0.0185], ["H", "2a", 0.5236, 0.8082, 0.1114], ["O", "2a", 0.3841, 0.0867, 0.7681], ["N", "2a", 0.2065, 0.6735, 0.2272], ["F", "2a", 0.0328, 0.51, 0.3814]], "relaxed_in": "r²SCAN+rVV10", "starting_structure": "a measured one from the Crystallography Open Database"}, "ground_state": {"method": "r²SCAN+rVV10", "program": "dft", "energy_above_hull_meV_per_atom": 225, "magnetic_order": "none"}, "notes_on_the_results": {"notes": ["Without the coupling, neither edge is a threefold level that lies clear of the other bands, so no split-off energy is given.", "Spins at the valence edge: the band's two branches lie within 1 meV of each other. Near Γ they have no splitting that is linear in k, or one with a coefficient under 0.05 eV Å.", "Spins at the conduction edge: the band's two branches lie within 1 meV of each other. The edge lies 0.128 Å⁻¹ from the zone-boundary point k = (0.5, 0.5, −0.5), where time reversal makes them meet, and 18 meV lower than the band there. That is more than the splitting, so the edge has been moved by something else, and no linear coefficient describes it.", "The remaining notes are on the crystal's structure and ground state.", "Its volume ends 8% smaller and its cell's c ends 6% shorter than in the measured structure from which it began. The calculation leaves out thermal and zero-point expansion."]}, "run_times": {"this_property": ["r²SCAN single point, 2 runs (52 atoms): 8 s (24 k-points) and 40 s (80 k-points) on 16 vCPUs (Intel Xeon).", "r²SCAN single point with band energies, 3 runs (52 atoms, 24 k-points): from 9 s (bands at 36 k-points) to 32 s (bands at 61 k-points) on 16 vCPUs, summing to 60 s.", "r²SCAN+SOC single point with band energies (52 atoms, 24 k-points, with a search for the band edges over many further k-points): 2.3 min on 16 vCPUs (Intel Xeon).", "Together these used 65 vCPU-minutes."]}}